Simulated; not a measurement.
{"formula": "LaRh6Si3Sb", "space_group": "P-6m2", "property": "orbital make-up of the electronic states", "method": {"name": "r²SCAN, with Löwdin's projections of the states", "program": "our DFT code", "known_error": "In our tests on 61 crystals, our DFT code and VASP agreed within 0.05 eV on a centre and 1 point on a share nine times in ten, but another choice of orbitals often changes a share by 10 to 60% of itself, and typically moves a centre by 0.1 eV, or by 0.3 for an early metal's d and 0.7 for a metal's p."}, "notes": ["Our DFT code projects the states on free atoms' orbitals, made orthogonal by Löwdin's method, and our own script averages over energy, so counts and shares are approximate.", "A shell's centre is the mean energy of the middle 80% of its filled states, over all its element's atoms, and its marks are the means around their 10% and 90% points. Its count includes its share of the bonds, so a formally empty shell has one too.", "Energies are from the Fermi level, and states are counted down to −12 eV, or −17 for La 5d, Si 3p, Sb 5s and Sb 5p. A shell may have gaps between its marks, so its centre is a mean and needn't be a level. Weight in a distant band can pull a mark far out, and the centre too.", "Densities of states are of both spins, and are converged to about 5%, except beside narrow peaks and in dips. Those at the Fermi level are averaged over about 0.1 eV, so beside a steep edge they take in its tail.", "The rest of the states lies in shells that aren't named, such as most elements' outer s, or in no orbital, as between the atoms. Most metals' empty p shells aren't projected on, so their neighbours' counts and shares take in part of that weight.", "The d shell of La is wide enough to take in part of the neighbours' states, so its weight in the filled states and at the Fermi level can be too high.", "The f shell of La is empty in the free atom, so its count is mixed in from other states, and its weight in the filled states and at the Fermi level depends much on the projection.", "These states are calculated without spin–orbit coupling, which would split Sb 5p."], "structure": {"cell": {"a": 7.204, "c": 3.863}, "sites": [["La", "1a", 0, 0, 0], ["Rh", "3j", 0.5391, 0.4609, 0], ["Rh", "3k", 0.1913, 0.8087, 0.5], ["Si", "3k", 0.797, 0.203, 0.5], ["Sb", "1c", "1/3", "2/3", 0]], "relaxed_in": "r²SCAN", "starting_structure": "a calculated one from the Open Quantum Materials Database"}, "values": {"filled_shells": {"La 5d": {"electrons_per_atom": 2.2, "centre_eV": -3.1, "lower_mark_eV": -7.5, "upper_mark_eV": -0.6}, "La 4f": {"electrons_per_atom": 0.2, "centre_eV": -2.11, "lower_mark_eV": -4.9, "upper_mark_eV": -0.5}, "Rh 4d": {"electrons_per_atom": 8.4, "centre_eV": -2.93, "lower_mark_eV": -5.3, "upper_mark_eV": -1.2}, "Si 3p": {"electrons_per_atom": 2.6, "centre_eV": -4.13, "lower_mark_eV": -7.3, "upper_mark_eV": -1.4}, "Sb 5s": {"electrons_per_atom": 1.4, "centre_eV": -11.12, "lower_mark_eV": -11.9, "upper_mark_eV": -4.8}, "Sb 5p": {"electrons_per_atom": 3.1, "centre_eV": -5.27, "lower_mark_eV": -6.5, "upper_mark_eV": -2.1}}, "states_at_the_fermi_level_per_eV_per_atom": 0.43, "mean_states_per_eV_per_atom_in_ranges_from_the_fermi_level": {"−1.5 to 0 eV": 0.56, "−0.3 to 0 eV": 0.33, "0 to 0.3 eV": 0.44, "0 to 1.5 eV": 0.43}, "shares_at_the_fermi_level_percent": {"Rh 4d": 58, "Si 3p": 15, "La 5d": 11, "Sb 5p": 4, "Sb 5s": 1, "La 4f": 1, "the rest": 10}, "states_at_the_fermi_level_per_eV_per_atom_of_its_element": {"La 5d": 0.49, "La 4f": 0.059, "Rh 4d": 0.45, "Si 3p": 0.23, "Sb 5s": 0.066, "Sb 5p": 0.18}}, "ground_state": {"method": "r²SCAN", "program": "our DFT code", "energy_above_hull_meV_per_atom": 76, "magnetic_order": "none"}, "notes_on_the_results": {"notes": ["Within 1.5 eV of the Fermi level the density of states, per eV and atom and averaged over about 0.1 eV, is highest (1.26) at the lower end of that range. Within 1.5 eV of the Fermi level it is lowest (0.28) at +1.00 eV."]}, "run_times": {"this_property": ["Our DFT code, r²SCAN single point with density of states (11 atoms, 324 k-points, 2,057-point k-mesh for the density of states): 24 s on 16 vCPUs (AMD EPYC)."]}}